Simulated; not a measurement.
{"formula": "Y4Te3", "space_group": "I-43d", "property": "plasma frequency and Fermi velocity", "method": {"name": "r²SCAN+rVV10", "program": "The DFT code and BoltzTraP2 26.3.1", "known_error": "In our tests on 28 metals, its plasma frequencies missed the measured ones by 13% in the median and were mostly too high, most of all in the magnets Fe and FeSn, at 1.7 and 2.6 times the measured."}, "notes": ["BoltzTraP2 interpolated the bands from 364 irreducible k-points. The sums over the Fermi surface are at 300 K, without spin–orbit coupling. The plasma frequency is Drude's, unscreened. All electrons are taken to have one mean free path λ, which isn't calculated. Correlations that make electrons heavier are left out."], "caution": "Some of these results are doubtful; see the notes after them.", "values": {"plasma_frequency_eV": 1.01, "rms_fermi_velocity_1e5_m_per_s": 2.14, "resistivity_times_mean_free_path_1e-16_ohm_m2": 110}, "structure": {"cell": {"a": 9.092}, "sites": [["Y", "16c", 0.0723, 0.0723, 0.0723], ["Te", "12a", 0.375, 0, 0.25]], "relaxed_in": "r²SCAN+rVV10", "starting_structure": "a calculated one from the Alexandria database"}, "ground_state": {"method": "r²SCAN+rVV10", "program": "dft", "energy_above_hull_meV_per_atom": 83, "magnetic_order": "none"}, "notes_on_the_results": {"notes": ["On their own k-mesh, these sums have 0.23 states per eV and atom at the Fermi level.", "In this method it has few carriers, whose number rests on a slight overlap of the bands, so these figures are only rough."]}, "run_times": {"this_property": ["r²SCAN+rVV10 single point with band energies (14 atoms, 5×5×5 k-mesh, bands at 16 k-points): 43 s on 4 vCPUs (Intel Xeon).", "r²SCAN+rVV10 single point with band energies, 8 runs (14 atoms, 5×5×5 k-mesh): from 8 s (bands at 34 k-points) to 32 s (bands at 320 k-points) on 16 vCPUs (AMD EPYC), summing to 2.9 min.", "BoltzTraP2, band interpolation and Boltzmann transport, 5 runs (14 atoms): from 4 s (7 bands, 16 irreducible k-points) to 9 s (9 bands, 364 irreducible k-points) on 4 vCPUs (AMD EPYC), summing to 27 s.", "Together these used 51 vCPU-minutes."]}}